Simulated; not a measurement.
{"formula": "Sr3Bi2O", "space_group": "Cmcm", "property": "orbital make-up of the electronic states", "method": {"name": "r²SCAN+rVV10, with Löwdin's projections of the states", "program": "our DFT code", "known_error": "In our tests on 61 crystals, our DFT code and VASP agreed within 0.05 eV on a centre and 1 point on a share nine times in ten, but another choice of orbitals often changes a share by 10 to 60% of itself, and typically moves a centre by 0.1 eV, or by 0.3 for an early metal's d and 0.7 for a metal's p."}, "notes": ["Our DFT code projects the states on free atoms' orbitals, made orthogonal by Löwdin's method, and our own script averages over energy, so counts and shares are approximate.", "A shell's centre is the mean energy of the middle 80% of its filled states, over all its element's atoms, and its marks are the means around their 10% and 90% points. Its count includes its share of the bonds, so a formally empty shell has one too.", "What a shell has below the lowest energy that is counted, as in the 2s bands of N, O and F, is left out, so its count can be short.", "Energies are from the Fermi level, and states are counted down to −12 eV, or −17 for Bi 6s. A shell may have gaps between its marks, so its centre is a mean and needn't be a level. Weight in a distant band can pull a mark far out, and the centre too.", "Densities of states are of both spins, and are converged to about 5%, except beside narrow peaks and in dips. Those at the Fermi level are averaged over about 0.1 eV, so beside a steep edge they take in its tail.", "The rest of the states lies in shells that aren't named, such as most elements' outer s, or in no orbital, as between the atoms. Most metals' empty p shells aren't projected on, so their neighbours' counts and shares take in part of that weight.", "The empty d shell of Sr is projected on for the shares, and not for the counts.", "The d shell of Sr is wide enough to take in part of the neighbours' states, so its weight at the Fermi level can be too high.", "These states are calculated without spin–orbit coupling, which would split Bi 6p."], "structure": {"cell": {"a": 3.886, "b": 25.667, "c": 7.347}, "sites": [["Sr", "4c", 0, 0.2049, 0.25], ["Sr", "8f", 0, 0.4056, 0.5003], ["Bi", "4c", 0, 0.002, 0.25], ["Bi", "4c", 0, 0.8188, 0.25], ["O", "4c", 0, 0.649, 0.25]], "relaxed_in": "r²SCAN+rVV10", "starting_structure": "a calculated one from the Alexandria database"}, "values": {"filled_shells": {"Bi 6s": {"electrons_per_atom": 1.9, "centre_eV": -10.25, "lower_mark_eV": -11.0, "upper_mark_eV": -9.1}, "Bi 6p": {"electrons_per_atom": 4.3, "centre_eV": -1.63, "lower_mark_eV": -3.1, "upper_mark_eV": -0.6}, "O 2p": {"electrons_per_atom": 5.4, "centre_eV": -3.16, "lower_mark_eV": -3.5, "upper_mark_eV": -2.5}}, "states_at_the_fermi_level_per_eV_per_atom": 0.15, "mean_states_per_eV_per_atom_in_ranges_from_the_fermi_level": {"−1.5 to 0 eV": 0.52, "−0.3 to 0 eV": 0.17, "0 to 0.3 eV": 0.15, "0 to 1.5 eV": 0.18}, "shares_at_the_fermi_level_percent": {"Bi 6p": 74, "Sr 4d": 18, "Bi 6s": 3, "O 2p": 1, "the rest": 4}, "states_at_the_fermi_level_per_eV_per_atom_of_its_element": {"Sr 4d": 0.052, "Bi 6s": 0.014, "Bi 6p": 0.32, "O 2p": 0.005}}, "ground_state": {"method": "r²SCAN+rVV10", "program": "our DFT code", "energy_above_hull_meV_per_atom": 42, "magnetic_order": "none"}, "notes_on_the_results": {"notes": ["Within 1.5 eV of the Fermi level the density of states, per eV and atom and averaged over about 0.1 eV, is highest (1.06) at −1.00 eV. It stays above half of that from −2.03 to −0.68 eV, which reaches beyond those 1.5 eV. Within 1.5 eV of the Fermi level it is lowest (0.15) at the Fermi level.", "The remaining notes are on the crystal's structure and ground state.", "Spin–orbit coupling takes the ground state's density of states at the Fermi level from 0.15 to 0.18 per eV per atom."]}, "run_times": {"this_property": ["Our DFT code, r²SCAN+rVV10 single point with density of states, 2 runs (12 atoms, 405 k-points, 2,601-point k-mesh for the density of states): 67 to 76 s each on 16 vCPUs (AMD EPYC).", "Of these, the runs added for the analysis of the shells (methods run: r²SCAN+rVV10) used 18 vCPU-minutes.", "Of these, the runs added for the analysis of the Fermi level (methods run: r²SCAN+rVV10) used 20 vCPU-minutes.", "A calculation may also rest on runs that weren't added for it."]}}